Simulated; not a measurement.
{"formula": "Ca3Pt2Sn7", "space_group": "Cmmm", "property": "electric field gradients and quadrupole couplings", "method": {"name": "r²SCAN", "program": "dft", "known_error": "These runs use's own PAW data, which differ from the ground state's."}, "notes": ["The gradients are for atoms at rest. Vzz is the tensor's principal value of largest size. A coupling is the size of eQVzz/h, for the isotope's tabulated quadrupole moment Q (Stone, IAEA, INDC(NDS)-0833, 2021). A site's number counts its element's sites in the structure's order.", "Spin–orbit coupling is left out, which can move the gradients at and beside Pt and Sn. In our tests it moved some heavy elements' by next to nothing, and Bi's in Bi₂Se₃ by over half.", "We haven't compared a gradient at Pt with measurement, so the known error doesn't cover it.", "The remaining notes are on the crystal's structure and ground state.", "r²SCAN puts grey tin, the reference for Sn, about 0.1 eV per atom too far below white tin, the metal (against the real difference in Mehl et al., arXiv:2010.07168). So a metal's formation energy can be about 0.1 eV too high for each Sn atom, as our fit to measured intermetallics also finds, with a wide scatter. That changes its energy above the hull only where elemental Sn is a competing phase."], "caution": "Some of these results are doubtful; see the notes after them.", "values": {"sites": {"Ca1": {"Vzz_1e21_V_per_m2": 0.69, "asymmetry": 0.09, "isotope": "43Ca", "quadrupole_coupling_size_MHz": 0.685, "highest_NQR_line_MHz": 0.147}, "Ca2": {"Vzz_1e21_V_per_m2": 0.37, "asymmetry": 1.0, "isotope": "43Ca", "quadrupole_coupling_size_MHz": 0.368, "highest_NQR_line_MHz": 0.071}, "Pt": {"Vzz_1e21_V_per_m2": -4.22, "asymmetry": 0.1, "Vzz_axis": "along b (towards a neighbouring Sn)"}, "Sn1": {"Vzz_1e21_V_per_m2": 11.2, "asymmetry": 0.06}, "Sn2": {"Vzz_1e21_V_per_m2": 11.3, "asymmetry": 0.97}, "Sn3": {"Vzz_1e21_V_per_m2": 18.6, "asymmetry": 0.15}, "Sn4": {"Vzz_1e21_V_per_m2": 19.1, "asymmetry": 0.24}}}, "structure": {"cell": {"a": 4.651, "b": 28.514, "c": 4.636}, "sites": [["Ca", "2a", 0, 0, 0], ["Ca", "4j", 0, 0.3209, 0.5], ["Pt", "4i", 0, 0.1314, 0], ["Sn", "2c", 0.5, 0, 0.5], ["Sn", "4i", 0, 0.2217, 0], ["Sn", "4i", 0, 0.4155, 0], ["Sn", "4j", 0, 0.0839, 0.5]], "relaxed_in": "r²SCAN", "starting_structure": "a calculated one from the Alexandria database"}, "ground_state": {"method": "r²SCAN", "program": "dft", "energy_above_hull_meV_per_atom": 76, "magnetic_order": "none"}, "notes_on_the_results": {"notes": ["At Pt, a coarser mesh of k-points changes the gradient by 10%.", "By Löwdin's projections in the DFT code, Pt's d orbitals hold 9.10 electrons, and dxy + dx²−y² − (dxz + dyz)/2 − dz² is −0.02, with z along the axis of Vzz. These counts move charge from anions to cations, so they compare only between sites with like neighbours, and to about 0.03 electron. A positive imbalance makes Vzz more positive, but uneven p orbitals, which aren't counted, often outweigh it.", "The gradient at Pt is what is left of large parts that cancel.", "At Ca1, Ca2, Sn1, Sn2, Sn3 and Sn4, a coarser mesh of k-points may change the gradient by up to a quarter, or by 0.04 × 10²¹ V/m² where it is small.", "Where the asymmetry is near 1, Vzz's sign and axis say little."]}, "run_times": {"this_property": ["r²SCAN single point with electric field gradients (12 atoms, 630 k-points): 72 s on 4 vCPUs (Intel Xeon).", "r²SCAN single point with electric field gradients on a coarser k-mesh as a check (12 atoms, 288 k-points): 41 s on 4 vCPUs (Intel Xeon).", "r²SCAN single point (12 atoms, 432 k-points): 17 s on 16 vCPUs (AMD EPYC).", "Together these used 12 vCPU-minutes."]}}